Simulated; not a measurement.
{"material": "amorphous Fe₆₉B₂₆W₅", "nominal_atomic_percent": {"B": 26.0, "Fe": 69.0, "W": 5.0}, "how_its_cells_were_made": "The learned potential PET-OMat-S 1.0 cooled 4 melts of about 100 atoms (starting temperature 2400 to 2700 K) at 66 to 74 K/ps, with its pressure corrected to DFT's, to 45% of their starting temperature, and then to 300 K in a few ps. VASP, in r²SCAN at one k-point, with collinear spin from a ferromagnetic start, then relaxed each glass's atoms and volume at 0 K. So fast a quench leaves more disorder than a real glass has, and the composition may really crystallise or unmix.", "cell": "Number 3 of 4. One cell's values scatter about the glass's.", "atoms_in_the_cell": {"B": 26, "Fe": 69, "W": 5}, "structure": {"method": "A learned potential's quench, relaxed in r²SCAN by VASP.", "cubic_cell_side_angstrom": 10.105, "positions_angstrom": {"B": [[5.28, 7.05, 7.03], [5.97, 3.89, 9.69], [6.26, 7.73, 0.05], [1.31, 5.99, 3.3], [1.85, 2.49, 4.76], [8.67, 6.03, 7.24], [5.37, 1.6, 1.91], [9.14, 1.14, 3.77], [5.36, 3.98, 7.07], [1.4, 7.09, 1.97], [4.52, 8.38, 2.55], [7.98, 6.44, 2.15], [4.49, 0.62, 9.39], [1.76, 3.29, 7.93], [7.19, 0.58, 0.86], [5.52, 2.23, 3.55], [8.43, 4.66, 2.46], [6.49, 0.8, 6.94], [4.89, 5.13, 3.01], [0.67, 5.6, 4.89], [10.01, 0.08, 8.02], [3.03, 3.28, 0.51], [3.64, 2.3, 4.4], [3.06, 5.69, 9.82], [7.31, 7.39, 3.5], [1.74, 8.79, 5.58]], "Fe": [[9.9, 5.82, 1.44], [4.19, 0.54, 3.2], [1.11, 0.73, 3.23], [5.6, 2.27, 8.08], [0.91, 6.04, 7.4], [9.71, 3.82, 7.6], [8.93, 4.82, 5.57], [5.37, 5.84, 8.88], [6.48, 0.16, 8.98], [2.61, 0.59, 5.37], [4.88, 2.4, 0.21], [1.36, 4.35, 9.58], [5.08, 8.42, 8.64], [8.36, 7.38, 0.25], [0.11, 2.1, 9.32], [9.73, 2.36, 5.38], [2.15, 4.98, 1.58], [3.99, 5.39, 6.52], [3.34, 8.78, 4.19], [8.22, 9.3, 6.96], [4.08, 7.36, 0.54], [4.12, 0.44, 7.37], [7.94, 2.98, 3.79], [7.33, 5.22, 0.48], [9.68, 8.03, 8.34], [7.49, 2.34, 9.98], [1.18, 1.54, 7.09], [5.96, 8.97, 6.34], [4.57, 4.83, 0.9], [6.35, 3.64, 2.05], [9.29, 6.52, 3.71], [7.21, 7.26, 8.2], [3.72, 4.03, 8.65], [3.29, 6.69, 2.82], [10.0, 7.57, 5.91], [3.21, 1.01, 1.11], [5.2, 1.09, 5.31], [1.62, 9.05, 7.58], [2.33, 6.75, 5.39], [3.67, 8.39, 6.47], [3.17, 6.86, 8.16], [9.35, 5.62, 9.17], [8.72, 9.09, 3.89], [5.24, 3.85, 4.77], [7.49, 8.87, 1.73], [0.01, 10.07, 5.61], [9.24, 3.54, 0.89], [7.68, 0.77, 5.21], [7.03, 5.27, 3.89], [7.02, 0.89, 2.91], [5.24, 9.64, 1.03], [3.84, 3.07, 2.42], [7.06, 3.0, 6.04], [5.92, 6.84, 1.95], [7.64, 7.31, 5.55], [2.69, 1.78, 9.04], [0.98, 0.04, 0.08], [7.43, 4.21, 8.26], [8.73, 9.86, 9.71], [6.57, 5.48, 6.45], [2.51, 8.9, 1.82], [1.29, 2.46, 1.34], [1.02, 8.13, 3.78], [3.47, 2.83, 6.51], [1.38, 4.08, 6.1], [9.21, 1.06, 1.66], [9.97, 8.62, 1.7], [3.06, 9.26, 9.43], [6.06, 9.03, 3.88]], "W": [[8.44, 1.64, 7.68], [2.87, 4.53, 4.19], [0.36, 3.8, 3.39], [5.08, 6.79, 4.65], [1.35, 7.21, 9.91]]}}, "density": {"method": "The volume that VASP's r²SCAN gave after the learned potential's quench.", "known_error": "Against 31 measured amorphous metals it was 3% high on average, and its root-mean-square error in a change was 9%.", "g_per_cm3": 8.13}}